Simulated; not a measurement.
{"formula": "Ba3UHf2O9", "space_group": "P-3m1", "property": "refractive index and optical absorption", "method": {"name": "r²SCAN+U by independent particles, moved to HSE06's gap, without excitons, local fields, phonons or spin–orbit coupling", "program": "dft", "known_error": "We have no test on magnets, and in our tests on 54 other crystals with direct gaps over 1.2 eV, it missed the refractive index measured below the gap by 3% on average."}, "notes": ["In a magnet one shift for all transitions is crude, and those within an ion's own shell, which colour many such crystals, are missing. With uranium, spin–orbit coupling could lower the edge by anything from almost nothing to about 1.2 eV, and no value from this spectrum is corrected for that. If p, d or f levels of uranium form a band edge, spin–orbit coupling mixes them, which can brighten a weak or forbidden transition, though not one that parity forbids, and can shrink the spread between polarisations. r²SCAN+U misplaces the f levels of uranium, so the transitions from or to them are unreliable.", "Spin–orbit coupling, which is left out, splits a partly filled f shell, and may change the gap and this spectrum markedly.", "The onsets share the error of HSE06's gap. We have no test on such magnets, and in our tests on four magnetic dioxides of actinides HSE06 missed the measured gap by 0.3 eV on average.", "The remaining notes are on the crystal's structure and ground state.", "The ground state's moments on uranium are the spins alone, without the orbital moments that spin–orbit coupling brings. The real moments on uranium, and their order, may be quite different, or they may vanish.", "In our tests on UO₂, CeO₂ and CeF₃, the gap in r²SCAN+U was about 1 to 3 eV too narrow (against the measured gaps in Chen and Kaltsoyannis, J. Phys. Chem. C 126, 11426, 2022; Lukens et al., Chemical Science, 2023; and Itoh et al., Journal of Luminescence, 2009).", "With spin–orbit coupling a gap in r²SCAN+U is usually too narrow, so it needn't be nearer the real one than the gap without.", "r²SCAN+U can choose the wrong magnetic order, or give one to a crystal that really has none."], "caution": "The crystal's structure or ground state is in some doubt; see the notes after the results.", "values": {"refractive_index_at_long_wavelengths": 2.06, "electronic_permittivity": 4.22, "refractive_index_at_589_nm": 2.15, "refractive_index_at_589_nm_by_polarisation": {"across c": 2.17, "along c": 2.11}, "birefringence_at_long_wavelengths": 0.008, "birefringence_at_589_nm": 0.06, "abbe_number": null, "onset_of_direct_absorption_at_1_per_μm_eV": 2.21, "onset_above_band_gap_eV": 0.06, "onset_of_direct_absorption_at_10_per_μm_eV": 5.88, "direct_absorption_at_589_nm_per_μm": 0, "efficiency_of_an_ideal_solar_cell_0.5_μm_thick_by_direct_absorption_percent": 15.3}, "structure": {"cell": {"a": 6.023, "c": 7.446}, "sites": [["Ba", "1a", 0, 0, 0], ["Ba", "2d", "1/3", "2/3", 0.325], ["U", "1b", 0, 0, 0.5], ["Hf", "2d", "1/3", "2/3", 0.8409], ["O", "3e", 0.5, 0, 0], ["O", "6i", 0.172, 0.828, 0.6786]], "relaxed_in": "r²SCAN+U (U = 1 eV on uranium)", "starting_structure": "a calculated one from the Alexandria database"}, "ground_state": {"method": "r²SCAN+U", "program": "dft", "energy_above_hull_meV_per_atom": 20, "magnetic_order": "ferromagnetic", "kind_of_order_is_decided_in_this_method": false}, "notes_on_the_results": {"notes": ["Every transition is moved up by 0.74 eV, which makes the least direct gap 2.15 eV, as in HSE06. That is also its band gap.", "The transition across r²SCAN+U's least direct gap, at Γ, is weak: its Kane energy 2|p|²/m is 0.52 eV, as a mean over polarisations (0.79 across c and 0.00 along c). That is summed over the 2 transitions within about 0.03 eV of the lowest. No transition at that point up to 3.0 eV higher has a mean Kane energy of 1 eV.", "Some polarisation reaches 1 per μm at 2.18 eV, and at 2.69 eV all of them do, a spread of 0.50 eV. By axis, it is first reached at 2.18 eV across c and 2.69 eV along c. In between, the strongest absorption falls back to 1.9 per μm, at 2.60 eV.", "Up to 9 eV, the mean ε₂, smoothed by 0.1 eV, has peaks of 0.43 at 2.8 eV, 0.32 at 4.8 eV and 6.4 at 8.2 eV.", "The mean index rises by 0.0233 from 656 to 486 nm, for an Abbe number of 49.3, which doesn't count, since the crystal absorbs at or near those wavelengths.", "Sunlight (AM1.5G) offers 11.5 mA/cm² above the band gap of 2.15 eV, of which a film 500 nm thick on a mirror, with no reflection at its front, absorbs 9.0. With only the radiative loss of a perfect absorber with that gap, a film's efficiency would be 15.3%.", "The remaining notes are on the crystal's structure and ground state.", "The magnetic order is undecided, since the lowest states are too close to rank with confidence.", "The gap depends on the order: in r²SCAN+U and on the same k-points, another state, with opposed spins and no net moment, has a gap that is 0.07 eV wider."]}, "run_times": {"this_property": ["HSE06 single point with band energies, 2 runs (15 atoms, 36 k-points, bands at 3 k-points, spin-polarised): 97 s to 3.2 min each on 16 vCPUs.", "PBEsol+U single point, 4 runs (15 atoms, 18 k-points, spin-polarised): 11 s to 2.2 min each on 4 vCPUs (Intel Xeon), summing to 3.0 min.", "PBEsol+U search for the lowest filling of the orbitals (15 atoms, 18 k-points, spin-polarised, light settings): 62 s on 4 vCPUs (Intel Xeon).", "r²SCAN+U single point with independent-particle optics, 2 runs (15 atoms, 144 k-points, spin-polarised): 1.8 min (1 k-point for the optics, 58 empty bands) and 37 min (86 empty bands, k·p interpolation between the k-points) on 4 vCPUs (Intel Xeon).", "Together these used 4.1 vCPU-hours."]}}